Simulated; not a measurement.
{"title": "The resistivity that dilute O adds to TiSi2 (C49)", "method": "Plane-wave PAW DFT in our DFT code, at 570 eV with a Fermi–Dirac smearing of 0.1 eV. In a small cell of 72 sites, r²SCAN relaxed each defect from one or more shaken starts with no symmetry, and the lowest end was searched for lower electronic and magnetic states in each functional but LAK, which is run without spin, and only where r²SCAN finds no moment. A moment that gains under 0.01 eV is dropped. That form, and up to two within 0.2 eV of it, were then relaxed with their symmetry held in a large cell of 216 sites at the crystal's own lattice, which chose between them. The resistivity is that of a lone defect in the infinite metal, to all orders in the large cell's self-consistent potential (on 3×3×3 k-points), and is averaged over its equivalent sites and orientations. One at.% is one defect for each 100 of the crystal's atoms. Between the sites, a separate search in that small cell began from the host's own relaxed interstitials, with the guest in the place of a neighbouring host atom. Up to five of its lowest new ends were further starts, and were ranked in the large cell too. One is taken if it's lower by about 0.02 eV or more. At the Si site 4c (number 1), a separate search in that small cell began with the guest in holes beside the empty site, or in the place of an unlike neighbour that had moved onto it. A few of its lowest new ends were further starts, and were ranked in the large cell too. One is taken if it's lower by about 0.02 eV or more. PBEsol, RPBE and LAK take the same structure, scaled to their own volume of the crystal. It's the cold, dilute limit, with no phonons, clusters or Kondo effect, and with no spin–orbit coupling unless that is named.", "our tests": "In our r²SCAN tests on about ten symmetric defects in six good metals, a denser mesh or a smearing of 0.04 eV changed the resistivity by at most 2%, and a cell of half the size by at most 4% (or 5% for one very weak scatterer). On 28 impurities' places, about twice as many fresh starts of the same kinds found nothing lower by more than about 0.01 eV, but other kinds of start often did. The functionals' spread is no bound on the error. Every guest between the sites also had a separate search, which began with it in a host atom's place. That found a lower form for about one in twelve, all in compounds, and their records give that form or tell of it. About half of all the guests between the sites also had a wider search in VASP, which led to a form lower than ours for about 4% of them, so some of the rest probably have one too. Where H, B, C, N, O, F, P, S, Cl or Ar stands for a host atom, it was also searched from farther off that site. That found a lower form or pair at about one site in five, as their records say. Other guests had that search only in a few roomy hosts. About 600 of the searched sites also had a wider search in VASP, which led to a still lower form or pair at about 4% of them, so some of the rest probably have one too.", "lab check": "This method passed its lab check on elemental metals. The main method differed from the measured residual resistivities of 67 solutes and vacancies, in 12 elemental metals, by 30% on average, where our limit for passing is 35%. The 6 vacancies were off by a factor of 1.6 on average (5 too high), and the 12 solutes in cobalt by a factor of 1.6 on average (11 too low). The worst was a magnetic solute, too low by a factor of 4.9 in r²SCAN, but within a quarter in three other functionals. The main method differed from 6 less certain values, among them Ru's only two, by a factor of 2.3 on average. We found no measurement for Rh, Ir or a compound.", "host": {"formula": "TiSi2", "structure": "C49", "space group": "Cmcm (63)", "a, b and c in r²SCAN, Å": [3.528, 13.514, 3.565]}, "defects": [{"defect": "O between the sites", "the added resistivity in the dilute limit, in µΩ·cm per at.%, as a mean over directions": {"r²SCAN": 32.0, "PBEsol": 30.8, "RPBE": 33.4, "LAK": 33.2}, "the methods' range, as % of their mean": 8, "that resistivity along each axis, in r²SCAN": {"a": 19.2, "b": 53.1, "c": 23.7}, "that resistivity from the small cell, in r²SCAN": {"relaxed": 32.1}, "the relaxed defect, in r²SCAN": {"nearest atoms' distances from it, Å (and those of their sites in the perfect crystal)": ["1 Si at 1.70 (1.50)", "1 Si at 1.77 (1.77)", "2 Ti at 2.08 (1.91)"], "largest move of a host atom, Å": 0.23, "swelling of the crystal at a fixed number of sites, Å³, from the stress": 11.1, "Bader charge, e": -1.74, "host atoms' median Bader charges, e": {"Ti": 1.25}}, "search": {"starts": 8, "of which ended in this form": 1, "next lowest ends, in r²SCAN": [{"eV higher, in the large cell": 0.21, "nearest atoms": {"Si": 1}, "shortest distance, Å": 1.64}, {"eV higher, in the large cell": 0.26, "nearest atoms": {"Si": 2, "Ti": 2}, "shortest distance, Å": 1.69}, {"eV higher, in the large cell": 0.31, "nearest atoms": {"Si": 2, "Ti": 1}, "shortest distance, Å": 1.66}]}}, {"defect": "O bound to a vacancy on the Ti site", "the added resistivity in the dilute limit, in µΩ·cm per at.%, as a mean over directions": {"r²SCAN": 121.0, "PBEsol": 114.0, "RPBE": 124.0, "LAK": 123.0}, "the methods' range, as % of their mean": 8, "that resistivity along each axis, in r²SCAN": {"a": 86.1, "b": 209.0, "c": 69.0}, "that resistivity from the small cell, in r²SCAN": {"relaxed": 123.0, "with the host's atoms left on their sites": 131.0}, "the relaxed defect, in r²SCAN": {"nearest atoms' distances from it, Å (and those of their sites in the perfect crystal)": ["1 Si at 1.76 (1.67)", "1 Si at 1.76 (1.70)", "1 Si at 1.84 (2.09)"], "largest move of a host atom, Å": 0.26, "distance from the site's middle, Å": 1.37, "swelling of the crystal at a fixed number of sites, Å³, from the stress": 2.3, "Bader charge, e": -1.79, "host atoms' median Bader charges, e": {"Ti": 1.25}}, "search": {"starts": 7, "of which ended in this form": 2, "next lowest ends, in r²SCAN": [{"eV higher, in the large cell": 0.12, "nearest atoms": {"Si": 3}, "shortest distance, Å": 1.75}, {"eV higher, in the large cell": 0.2, "nearest atoms": {"Si": 3}, "shortest distance, Å": 1.73}, {"eV higher, in the small cell": 0.39, "nearest atoms": {"Si": 2, "Ti": 1}, "shortest distance, Å": 1.74}]}}, {"defect": "O bound to a vacancy on the Si site 4c (number 1)", "the added resistivity in the dilute limit, in µΩ·cm per at.%, as a mean over directions": {"r²SCAN": 38.7, "PBEsol": 38.0, "RPBE": 41.3, "LAK": 40.0}, "the methods' range, as % of their mean": 8, "that resistivity along each axis, in r²SCAN": {"a": 28.2, "b": 64.5, "c": 23.6}, "that resistivity from the small cell, in r²SCAN": {"relaxed": 37.4, "with the host's atoms left on their sites": 34.0}, "the relaxed defect, in r²SCAN": {"nearest atoms' distances from it, Å (and those of their sites in the perfect crystal)": ["1 Si at 1.72 (1.78)", "2 Ti at 2.05 (2.10)"], "largest move of a host atom, Å": 0.18, "distance from the site's middle, Å": 0.85, "swelling of the crystal at a fixed number of sites, Å³, from the stress": 2.6, "Bader charge, e": -1.5, "host atoms' median Bader charges, e": {"Ti": 1.25}}, "search": {"starts": 7, "of which ended in this form": 3, "next lowest ends, in r²SCAN": [{"eV higher, in the large cell": -0.01, "nearest atoms": {"Si": 1, "Ti": 3}, "shortest distance, Å": 1.7}, {"eV higher, in the small cell": 0.25, "nearest atoms": {"Si": 1, "Ti": 2}, "shortest distance, Å": 1.78}, {"eV higher, in the small cell": 0.29, "nearest atoms": {"Si": 1, "Ti": 2}, "shortest distance, Å": 1.66}]}, "doubts": ["Some of these results are doubtful; see the notes after them."], "notes_on_the_results": {"doubts": ["Another form lies within 0.04 eV, and may be the real one."]}}, {"defect": "O bound to a vacancy on the Si site 4c (number 2)", "the added resistivity in the dilute limit, in µΩ·cm per at.%, as a mean over directions": {"r²SCAN": 70.9, "PBEsol": 66.4, "RPBE": 74.5, "LAK": 72.5}, "the methods' range, as % of their mean": 11, "that resistivity along each axis, in r²SCAN": {"a": 38.3, "b": 130.0, "c": 44.1}, "that resistivity from the small cell, in r²SCAN": {"relaxed": 74.1, "with the host's atoms left on their sites": 80.4}, "the relaxed defect, in r²SCAN": {"nearest atoms' distances from it, Å (and those of their sites in the perfect crystal)": ["1 Si at 1.67 (1.73)", "2 Ti at 2.05 (1.95)"], "largest move of a host atom, Å": 0.13, "distance from the site's middle, Å": 1.47, "swelling of the crystal at a fixed number of sites, Å³, from the stress": 3.3, "Bader charge, e": -1.55, "host atoms' median Bader charges, e": {"Ti": 1.25}}, "search": {"starts": 10, "of which ended in this form": 1, "next lowest ends, in r²SCAN": [{"eV higher, in the large cell": 0.16, "nearest atoms": {"Si": 2, "Ti": 1}, "shortest distance, Å": 1.8}, {"eV higher, in the small cell": 0.26, "nearest atoms": {"Si": 1}, "shortest distance, Å": 1.67}, {"eV higher, in the small cell": 0.31, "nearest atoms": {"Si": 1, "Ti": 2}, "shortest distance, Å": 1.69}]}}], "where it sits": {"about": "Each place's energy over the lowest one's, in eV, with any host atom that it replaces returned to the crystal. Vibrations are left out, and this doesn't say how much dissolves. The energies depend on the host's chemical potentials, and are given at the two outer bounds, where one of its own point defects costs nothing. A compound that forms a second phase first can stop an eV or more short of either. A functional is left out if those defects lack it, or if in it they would form by themselves. A place that is lowest at both bounds is lowest at any composition, and otherwise these don't settle it.", "at the bound that is rich in Ti": {"between the sites": {"r²SCAN": 1.07, "PBEsol": 0.9, "RPBE": 1.1}, "bound to a vacancy on the Ti site": {"r²SCAN": 2.48, "PBEsol": 2.41, "RPBE": 2.28}, "bound to a vacancy on the Si site 4c (number 1)": {"r²SCAN": 0.0, "PBEsol": 0.0, "RPBE": 0.0}, "bound to a vacancy on the Si site 4c (number 2)": {"r²SCAN": 0.42, "PBEsol": 0.32, "RPBE": 0.42}}, "at the bound that is rich in Si": {"between the sites": {"r²SCAN": 1.02, "PBEsol": 1.01, "RPBE": 1.0}, "bound to a vacancy on the Ti site": {"r²SCAN": 0.0, "PBEsol": 0.0, "RPBE": 0.0}, "bound to a vacancy on the Si site 4c (number 1)": {"r²SCAN": 1.17, "PBEsol": 1.38, "RPBE": 1.0}, "bound to a vacancy on the Si site 4c (number 2)": {"r²SCAN": 1.59, "PBEsol": 1.7, "RPBE": 1.41}}, "halfway between those": {"between the sites": {"r²SCAN": 0.46, "PBEsol": 0.27, "RPBE": 0.55}, "bound to a vacancy on the Ti site": {"r²SCAN": 0.66, "PBEsol": 0.52, "RPBE": 0.64}, "bound to a vacancy on the Si site 4c (number 1)": {"r²SCAN": 0.0, "PBEsol": 0.0, "RPBE": 0.0}, "bound to a vacancy on the Si site 4c (number 2)": {"r²SCAN": 0.42, "PBEsol": 0.32, "RPBE": 0.42}}}, "series": ["The resistivity of O between the sites in conductors for wiring", "The resistivity of foreign atoms between the sites of TiSi2 (C49)", "The resistivity of O in place of an atom in conductors for wiring", "The resistivity of foreign atoms on the Ti site of TiSi2 (C49)", "The resistivity of foreign atoms on the Si site 4c (number 1) of TiSi2 (C49)", "The resistivity of foreign atoms on the Si site 4c (number 2) of TiSi2 (C49)"], "structures, in r²SCAN": {"crystal": {"primitive vectors, Å": [[3.5275, 0.0, 0.0], [0.0, 0.0, 3.5654], [1.7638, -6.7569, 0.0]], "atoms, Å": ["Ti 1.7638 -5.3624 2.6741", "Ti 3.5275 -1.3945 0.8914", "Si 1.7638 -0.7882 2.6741", "Si 3.5275 -5.9687 0.8914", "Si 3.5275 -3.374 2.6741", "Si 1.7638 -3.3829 0.8914"], "supercell, in primitive vectors": [[-3, -3, 0], [3, -3, 0], [2, 0, 2]]}, "O between the sites": {"place in the crystal, Å": [7.469, 1.937, 4.457], "nearest atoms, from there": ["O 0 0 0", "Si -0.357 1.658 0", "Si 1.357 -1.133 0", "Ti -0.441 -0.592 -1.948", "Ti -0.441 -0.592 1.948", "Si -2.218 -1.288 0", "Si 1.398 1.511 -1.879", "Si 1.398 1.511 1.879", "Si -2.171 1.445 -1.795", "Si -2.171 1.445 1.795", "Ti -0.416 -3.348 0", "Si 3.102 1.428 0", "Si 1.339 -2.688 -1.765", "Si 1.339 -2.688 1.765", "Ti 3.101 -0.532 -1.792", "Ti 3.101 -0.532 1.792", "Ti 1.368 3.43 0", "Si -0.417 1.459 -3.593", "Si -0.417 1.459 3.593", "Si -2.189 -2.774 -1.81", "Si -2.189 -2.774 1.81", "Si 1.36 -1.157 -3.6", "Si 1.36 -1.157 3.6", "Ti -2.174 3.42 0", "Si -3.944 1.436 0", "Ti -3.939 -0.546 -1.777", "Ti -3.939 -0.546 1.777"]}, "O bound to a vacancy on the Ti site": {"place in the crystal, Å": [1.764, -5.362, 2.674], "nearest atoms, from there": ["O -0.753 0.882 -0.729", "Si -1.568 -0.47 -1.681", "Si 1.643 -0.484 1.718", "Si 1.661 -0.498 -1.771", "Si -1.715 -0.529 1.741", "Si 0.049 1.944 1.813", "Si 1.801 1.983 0.043", "Si 0.082 1.909 -1.888", "Si 1.724 -2.073 -0.013", "Si -1.878 1.983 0.05", "Si -1.763 -2.095 -0.017", "Ti -0.012 -2.77 1.786", "Ti -0.007 -2.769 -1.797", "Ti 3.511 0.009 -0.005", "Ti -0.01 0.014 3.586", "Ti -3.612 -0.033 0.037", "Ti 0.049 -0.015 -3.686", "Si -3.519 1.956 -1.765", "Si -1.734 1.975 -3.559", "Si 3.544 1.971 -1.786", "Si 3.543 1.99 1.792", "Si -3.56 1.95 1.822", "Si -1.766 1.986 3.586", "Si 1.766 -2.113 3.525", "Si 1.769 2.008 3.587", "Si -1.777 -2.118 -3.532"]}, "O bound to a vacancy on the Si site 4c (number 1)": {"place in the crystal, Å": [1.764, -0.788, 2.674], "nearest atoms, from there": ["O 0 0.061 -0.849", "Si 0 1.42 1.693", "Si 0 1.556 -1.69", "Ti 1.665 -0.647 -1.814", "Ti -1.665 -0.647 -1.814", "Ti 1.777 -0.614 1.834", "Ti -1.777 -0.614 1.834", "Ti -1.797 2.263 0.021", "Ti 1.797 2.263 0.021", "Si 1.73 -2.579 0.007", "Si -1.73 -2.579 0.007", "Si 0 -2.569 1.767", "Si 0 -2.695 -1.793", "Si 3.449 0.003 0.002", "Si -3.449 0.003 0.002", "Si 0 0.026 3.565", "Si 0 0.058 -3.656", "Si 0 4.188 0.009", "Si 3.504 1.58 -1.781", "Si -3.504 1.58 -1.781", "Si 3.527 1.573 1.795", "Si -3.527 1.573 1.795", "Ti 1.748 2.177 -3.547", "Ti -1.748 2.177 -3.547", "Ti -1.751 2.184 3.564", "Ti 1.751 2.184 3.564", "Ti 0 -4.622 0.015"]}, "O bound to a vacancy on the Si site 4c (number 2)": {"place in the crystal, Å": [3.528, -3.374, 2.674], "nearest atoms, from there": ["O -0.527 1.376 0", "Si 1.722 -0.035 -1.741", "Si 1.722 -0.035 1.741", "Si -1.772 -0.076 1.811", "Si -1.772 -0.076 -1.811", "Ti 1.812 -2.012 0", "Ti -1.832 -2.026 0", "Ti 0.021 1.996 1.879", "Ti 0.021 1.996 -1.879", "Si -0.009 -2.462 1.769", "Si -0.009 -2.462 -1.769", "Si -1.785 2.478 0", "Si 1.787 2.656 0", "Si -3.466 0.009 0", "Si 3.504 -0.004 0", "Si 0.002 -0.018 3.548", "Si 0.002 -0.018 -3.548", "Si -0.006 -4.09 0", "Ti 3.533 1.98 -1.775", "Ti 3.533 1.98 1.775", "Ti -3.543 1.975 -1.801", "Ti -3.543 1.975 1.801", "Ti 1.766 -2.003 3.585", "Ti 1.766 -2.003 -3.585", "Ti -1.779 -2.019 3.604", "Ti -1.779 -2.019 -3.604"]}}, "run_times": ["r²SCAN relaxation of the perfect crystal in our DFT code (6 atoms): 19 s on 8 vCPUs (AMD EPYC).", "r²SCAN relaxations from several starts, without symmetry, in our DFT code, 6 runs (72 to 73 atoms): 328 to 4,787 s each on 16 vCPUs (AMD EPYC, AMD EPYC 9755, Intel Xeon, Intel Xeon 6975P-C).", "r²SCAN relaxation in our DFT code, 9 runs (216 to 217 atoms): 358 to 1,097 s each on 16 vCPUs (AMD EPYC, AMD EPYC 9R45, Intel Xeon 6975P-C, Intel Xeon Platinum 8488C).", "r²SCAN relaxation in our DFT code, in which at least one calculation stopped for want of memory, 2 runs: 328 to 885 s each on 16 vCPUs (AMD EPYC, Intel Xeon).", "r²SCAN relaxation in our DFT code, 2 runs (216 to 217 atoms): 24 to 37 s each on one H100.", "r²SCAN search for lower electronic states in our DFT code, 4 runs (72 to 73 atoms): 445 to 958 s each on 16 vCPUs (AMD EPYC, Intel Xeon, Intel Xeon 6975P-C).", "PBEsol stresses of the perfect crystal, for its volume, in our DFT code (6 atoms): 44 s on 8 vCPUs (AMD EPYC).", "PBEsol search for lower electronic states in our DFT code, 4 runs (72 to 73 atoms): 167 to 549 s each on 16 vCPUs (AMD EPYC, Intel Xeon).", "RPBE stresses of the perfect crystal, for its volume, in our DFT code (6 atoms): 44 s on 8 vCPUs (AMD EPYC).", "RPBE search for lower electronic states in our DFT code, 4 runs (72 to 73 atoms): 180 to 599 s each on 16 vCPUs (AMD EPYC, Intel Xeon).", "r²SCAN residual resistivity in our DFT code, 11 runs (72 to 217 atoms): 346 to 1,360 s each on 16 vCPUs (AMD EPYC, AMD EPYC 9755, Intel Xeon, Intel Xeon 6975P-C).", "PBEsol residual resistivity in our DFT code, 4 runs (216 to 217 atoms): 545 to 1,325 s each on 16 vCPUs (AMD EPYC, AMD EPYC 9755, Intel Xeon, Intel Xeon 6975P-C).", "RPBE residual resistivity in our DFT code, 3 runs (216 to 217 atoms): 375 to 1,501 s each on 16 vCPUs (AMD EPYC, Intel Xeon).", "LAK stresses of the perfect crystal, for its volume, in our DFT code (6 atoms): 48 s on 8 vCPUs (AMD EPYC).", "LAK residual resistivity in our DFT code, 3 runs (216 to 217 atoms): 460 to 977 s each on 16 vCPUs (AMD EPYC, Intel Xeon, Intel Xeon 6975P-C).", "r²SCAN single point on the perfect supercell in our DFT code, 2 runs (72 to 216 atoms): 15 to 43 s each on 16 vCPUs (AMD EPYC).", "PBEsol single point on the perfect supercell in our DFT code (216 atoms): 36 s on 16 vCPUs (AMD EPYC).", "RPBE single point on the perfect supercell in our DFT code (216 atoms): 34 s on 16 vCPUs (AMD EPYC).", "r²SCAN stresses of the perfect crystal, for its volume, in our DFT code (6 atoms): 57 s on 8 vCPUs (AMD EPYC).", "LAK residual resistivity in our DFT code, in which at least one calculation stopped for want of memory: 383 s on 16 vCPUs (AMD EPYC).", "LAK residual resistivity in our DFT code (216 atoms): 39 s on one H100.", "RPBE residual resistivity in our DFT code, in which at least one calculation stopped for want of memory: 860 s on 16 vCPUs (Intel Xeon).", "RPBE residual resistivity in our DFT code (216 atoms): 31 s on one H100."]}